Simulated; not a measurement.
{"formula": "CuNiFe4O8", "space_group": "C2/m", "property": "magnetic ground state among collinear orders", "method": {"name": "r²SCAN+U (U = 3 eV on Cu, 2.4 eV on Ni and 2.5 eV on Fe)", "program": "dft", "known_error": "On oxides and halides with a U in our tests, it told rightly whether a magnet has a net moment or is an antiferromagnet in 158 of 184, missed measured ordered moments by 0.3 μB on average, and gave an order to 10 of 11 that really have none. Its competing phases and elements may have used one too. Put on one zero, their energies agreed within 0.13 meV per atom in nine of ten, but about one magnetic run in fifty ended in another state."}, "notes": ["The moments are spins alone, and a site's is that within a sphere whose radius is about 0.4 of its atom's shortest bond.", "A label such as Fe1 counts that element's sites, in the structure's order.", "In our tests on ten oxides and oxychlorides of divalent Cu, the gap in r²SCAN with a U missed measured ones by 0.4 eV on average, and was from 1.0 too narrow to 0.4 too wide.", "Where Cu is beyond divalent, the gap and the moments can be false: r²SCAN with a U gave both to LaCuO₃, whose films are paramagnetic metals (Wang et al., arXiv:2504.07369, 2025)."], "caution": "Some of these results are doubtful; see the notes after them.", "values": {"magnetic_order": "ferrimagnetic", "kind_of_order_is_decided_in_this_method": true, "net_moment_μB_per_formula_unit": 3.0, "magnetisation_T": 0.24, "site_moments_μB": {"Cu": 0.67, "Ni": 1.65, "Fe1": 3.95, "Fe2": -3.72, "O1": 0.1, "O2": 0.05, "O3": 0.05}, "list_of_orders": [{"order": "the ground state's order (spins opposed in none of the Cu–Ni pairs at 2.94 Å, none of the Fe1–Ni pairs at 2.99 Å and all of the Cu–Fe2 pairs at 3.44 Å)", "energy_meV_per_magnetic_atom": -187}, {"order": "spins opposed in all of the Cu–Ni pairs at 2.94 Å, none of the Fe1–Ni pairs at 2.99 Å and none of the Cu–Fe2 pairs at 3.44 Å", "energy_meV_per_magnetic_atom": -165}, {"order": "spins opposed in all of the Cu–Ni pairs at 2.94 Å, all of the Fe1–Ni pairs at 2.99 Å and all of the Cu–Fe2 pairs at 3.44 Å", "energy_meV_per_magnetic_atom": -153}, {"order": "Cu and Ni opposed to Fe (spins opposed in none of the Cu–Ni pairs at 2.94 Å, all of the Fe1–Ni pairs at 2.99 Å and all of the Cu–Fe2 pairs at 3.44 Å)", "energy_meV_per_magnetic_atom": -52}, {"order": "Cu and Fe opposed to Ni (spins opposed in all of the Cu–Ni pairs at 2.94 Å, all of the Fe1–Ni pairs at 2.99 Å and none of the Cu–Fe2 pairs at 3.44 Å)", "energy_meV_per_magnetic_atom": -26}, {"order": "Cu opposed to Ni and Fe (spins opposed in all of the Cu–Ni pairs at 2.94 Å, none of the Fe1–Ni pairs at 2.99 Å and all of the Cu–Fe2 pairs at 3.44 Å)", "energy_meV_per_magnetic_atom": -22}, {"order": "parallel spins", "energy_meV_per_magnetic_atom": 0}]}, "structure": {"cell": {"a": 10.39, "b": 5.876, "c": 5.844, "beta": 124.63}, "sites": [["Cu", "2a", 0, 0, 0], ["Ni", "2c", 0, 0, 0.5], ["Fe", "4e", 0.25, 0.25, 0], ["Fe", "4i", 0.384, 0, 0.6384], ["O", "4i", 0.2455, 0, 0.755], ["O", "4i", 0.2685, 0, 0.2495], ["O", "8j", 0.0121, 0.2363, 0.7708]], "relaxed_in": "r²SCAN+U (U = 3 eV on Cu, 2.4 eV on Ni and 2.5 eV on Fe)", "starting_structure": "a calculated one from the Materials Project"}, "ground_state": {"method": "r²SCAN+U", "program": "dft", "energy_above_hull_meV_per_atom": 15}, "notes_on_the_results": {"notes": ["By their coarse meshes of k-points, the list's energies can be several meV off.", "Spins are parallel out to 2.98 Å, and opposed in all of the Cu–Fe2 pairs at 3.41 Å and in all of the Fe2–Ni pairs at 3.44 Å.", "This is the lowest state found from 35 collinear starts. The list's distances and energies, per Cu or Ni or Fe atom, are from rougher runs with fewer k-points, on the structure relaxed from parallel spins. With the two compared states relaxed and with the full k-points, this state lies 196 meV per Cu or Ni or Fe atom below parallel spins. The list leaves out further states, from −135 up.", "The electrons with a U may settle in several states, and this is the lowest that a search found in this cell."]}}